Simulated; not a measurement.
{"formula": "Bi2S3", "space_group": "Pnma", "property": "the gap and the moments in a hybrid functional", "method": {"name": "a hybrid functional, starting from the crystal as relaxed in r²SCAN+rVV10", "program": "dft", "settings": {"hybrid": "r2SCANh"}, "run_in": "r²SCANh", "as_run": ["The DFT code calculated the crystal as relaxed in r²SCAN+rVV10, with no atom moved, in r²SCANh, which has 10% exact exchange at every range, with the rest of exchange and correlation from r²SCAN."], "in_general": "Bands and any moments are made self-consistent in the hybrid from the ground state's magnetic order, with atoms held and without spin–orbit coupling. The less a crystal screens, the more exact exchange it needs. In our tests against 125 nonmagnetic solids' measured gaps, HSE06 was mostly nearer where PBE0 gave under 5 eV, which averaged 0.5 too wide. PBE0 was nearer above. Beyond 6.5 eV both fell short. The DFT code gives the levels and the moments, and our own scripts find the band edges among them.", "caveats": ["Spin–orbit coupling, which is left out, may narrow this gap. In our tests on 266 insulators with bismuth, pooled over methods from PBE and r²SCAN to hybrids and G₀W₀, it took 0.45 eV off the gap in the median, and up to 1.7."]}, "notes": ["The DFT code calculated the crystal as relaxed in r²SCAN+rVV10, with no atom moved, in r²SCANh, which has 10% exact exchange at every range, with the rest of exchange and correlation from r²SCAN."], "structure": {"cell": {"a": 11.361, "b": 3.987, "c": 11.076}, "sites": [["Bi", "4c", 0.0132, 0.25, 0.1742], ["Bi", "4c", 0.3393, 0.25, 0.9672], ["S", "4c", 0.0491, 0.25, 0.6286], ["S", "4c", 0.2141, 0.25, 0.3067], ["S", "4c", 0.3784, 0.25, 0.5573]], "relaxed_in": "r²SCAN+rVV10", "starting_structure": "a measured one from the Crystallography Open Database"}, "values": {"band_gap_by_r²SCANh_in_eV": 2.07}, "notes_on_the_results": {"notes": ["Band gap (r²SCANh): 2.07 eV, indirect, from a point near k = (0.33, 0, 0) to Γ. At their nearest, the two edges' k-points lie 0.18 Å⁻¹ apart. The least direct gap is 2.11 eV, at a point near k = (0, 0, 0.18). Spin–orbit coupling, which is left out, may narrow this gap. In our tests on 266 insulators with bismuth, pooled over methods from PBE and r²SCAN to hybrids and G₀W₀, it took 0.45 eV off the gap in the median, and up to 1.7. r²SCAN+rVV10's own gap is 1.60 eV, and its least direct gap is 1.64 eV. Here k is in the reciprocal axes of the conventional cell."]}, "run_times": {"this_calculation": ["r²SCANh single point with band energies (20 atoms, 24 k-points, bands at 8 k-points): 4.3 min on 32 vCPUs (Intel Xeon)."]}}